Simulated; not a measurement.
{"formula": "BaCuCrF7", "space_group": "Cc", "property": "magnetic ground state among collinear orders", "method": {"name": "r²SCAN+U (U = 3 eV on Cu and 1 eV on Cr)", "program": "dft", "known_error": "On oxides and halides with a U in our tests, it told rightly whether a magnet has a net moment or is an antiferromagnet in 158 of 184, missed measured ordered moments by 0.3 μB on average, and gave an order to 10 of 11 that really have none. Its competing phases and elements may have used any of our builds. Put on one zero, their energies agreed within 0.13 meV per atom in nine of ten, but about one magnetic run in fifty ended in another state."}, "notes": ["The moments are spins alone, and a site's is that within a sphere whose radius is about 0.4 of its atom's shortest bond.", "A label such as F2 counts that element's sites, in the structure's order.", "In our tests on five chlorides and bromides, the gap in r²SCAN with a U was up to 1.5 eV too narrow. We have tested no fluoride, whose gap may be several eV too narrow."], "caution": "Some of these results are doubtful; see the notes after them.", "values": {"magnetic_order": "ferrimagnetic", "kind_of_order_is_decided_in_this_method": false, "net_moment_μB_per_formula_unit": 2.0, "magnetisation_T": 0.18, "site_moments_μB": {"Cu": -0.8, "Cr": 2.36, "F2": -0.05, "F6": -0.06}, "list_of_orders": [{"order": "the ground state's order (spins opposed in all of the Cr–Cu pairs at 3.21 Å, none of the Cu–Cu pairs at 3.38 Å, all of the Cr–Cu pairs at 3.53 Å, none of the Cr–Cr pairs at 3.57 Å and all of the Cr–Cu pairs at 4.70 Å)", "energy_meV_per_magnetic_atom": -8.0}, {"order": "spins opposed in all of the Cr–Cu pairs at 3.21 Å, half of the Cu–Cu pairs at 3.38 Å, all of the Cr–Cu pairs at 3.53 Å, half of the Cr–Cr pairs at 3.57 Å and half of the Cr–Cu pairs at 4.70 Å", "energy_meV_per_magnetic_atom": -7.7}, {"order": "spins opposed in all of the Cr–Cu pairs at 3.21 Å, all of the Cu–Cu pairs at 3.38 Å, all of the Cr–Cu pairs at 3.53 Å, all of the Cr–Cr pairs at 3.57 Å and none of the Cr–Cu pairs at 4.70 Å", "energy_meV_per_magnetic_atom": -7.5}, {"order": "parallel spins", "energy_meV_per_magnetic_atom": 0}]}, "structure": {"cell": {"a": 10.674, "b": 9.988, "c": 5.554, "beta": 118.57}, "sites": [["Ba", "4a", 0, 0.1823, 0], ["Cu", "4a", 0.186, 0.404, 0.6221], ["Cr", "4a", 0.3129, 0.1123, 0.857], ["F", "4a", 0.0055, 0.3156, 0.5118], ["F", "4a", 0.1235, 0.4255, 0.2211], ["F", "4a", 0.129, 0.0477, 0.7395], ["F", "4a", 0.2609, 0.2715, 0.9769], ["F", "4a", 0.2618, 0.2013, 0.5223], ["F", "4a", 0.3689, 0.4597, 0.7221], ["F", "4a", 0.3692, 0.0433, 0.2237]], "relaxed_in": "r²SCAN+U (U = 3 eV on Cu and 1 eV on Cr)", "starting_structure": "a calculated one from the Open Quantum Materials Database"}, "ground_state": {"method": "r²SCAN+U", "program": "dft", "energy_above_hull_meV_per_atom": 10}, "notes_on_the_results": {"notes": ["By their coarse meshes of k-points, the list's energies can be several meV off.", "The crystal lies 10 meV per atom above another structure of this formula, one built by analogy with a form of BaCuFeF₇, in space group C2.", "The magnetic order is undecided, since the lowest states are too close to rank with confidence. One of them has opposed spins and no net moment, and the values are for another. Spins are opposed in all of the Cr–Cu pairs at 3.21 Å and in none of the Cu–Cu pairs at 3.38 Å.", "This is the lowest state found from 17 collinear starts. The list's distances and energies, per Cu or Cr atom, are from rougher runs with fewer k-points, on the structure relaxed from parallel spins. With the full k-points, and relaxed only where that promised a gain, this state lies 8.0 meV per Cu or Cr atom below parallel spins. Relaxing this order promised next to no gain, so its structure is the one to which the parallel start relaxed. The gap depends on the order: in r²SCAN+U and on the same k-points, another state, with opposed spins and no net moment, has a gap that is 0.10 eV wider. The list leaves out further states, from −5.8 up.", "The electrons with a U may settle in several states, and this is the lowest that a search found in this cell."]}}